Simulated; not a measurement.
{"formula": "LiZnNbO4", "space_group": "P4_322", "property": "Pockels effect", "method": {"name": "r²SCAN perturbation theory for χ⁽²⁾, the Raman tensors, the Born charges and the vibrations at Γ, in a clamped cell at 0 K and at low optical frequency", "program": "The DFT code, with our own scripts for combining those by Veithen, Gonze and Ghosez's formula", "known_error": "In our tests on ten bulk crystals with gaps over 1.5 eV in r²SCAN, a main entry was typically 16% from the measured one and 0.6 to 1.3 times it, but three or four times off against films of AlN and GaN, and other entries were rougher."}, "notes": ["r is in Voigt's notation, with x, y and z along a, b and c. Symmetry gives the entries that aren't listed, and all change sign in the inverted crystal.", "Each largest value is over all polarisations of the light and directions of the field. The field's sense, which isn't given, is the one that makes r positive, and its parts' signs follow that.", "A field E changes the refractive index n by −n³rE/2.", "r²SCAN can make the gap of an oxide of Zn far too narrow and the electrons' response too large, as in our tests it made ZnO's d₃₃ three times what Zu et al. (arXiv:2304.14532) measured.", "The remaining notes are on the crystal's structure and ground state.", "In a wide-gap oxide of Ti, V, Nb, Ta, Mo or W, the gap in r²SCAN is typically 0 to 15% below the measured edge of absorption, by our tests."], "values": {"largest_r_pm_per_V": 0.46, "largest_n3r_pm_per_V": 4.0, "largest_n3r_over_the_permittivity_along_the_field_pm_per_V": 0.28, "of_the_largest_r": {"light_polarised": "at θ = 46° from z, at any φ", "field": "at θ = 90° from z and at the light's φ plus 90°", "electrons_part_pm_per_V": 0.0, "ions_part_pm_per_V": 0.46, "clamped_permittivity_along_the_field": 14.3, "vibrations_that_give_most": [{"frequency_cm-1": 296, "part_pm_per_V": 0.5, "kinetic_energy": "72% on O and 23% on Nb"}, {"frequency_cm-1": 401, "part_pm_per_V": 0.41, "kinetic_energy": "81% on O and 10% on Zn"}, {"frequency_cm-1": 167, "part_pm_per_V": -0.31, "kinetic_energy": "57% on Zn, 27% on O and 15% on Nb"}]}, "r_pm_per_V": {"r41": 0.46}, "electrons_parts_pm_per_V": {"r41": 0.0}, "ions_parts_pm_per_V": {"r41": 0.46}, "refractive_indices_for_light_polarised": {"across c": 2.038, "along c": 2.083}}, "structure": {"cell": {"a": 6.075, "c": 8.356}, "sites": [["Li", "4a", 0, 0.2153, 0], ["Zn", "4c", 0.2589, 0.2589, 0.625], ["Nb", "4b", 0.5, 0.2128, 0], ["O", "8d", 0.0163, 0.2631, 0.2529], ["O", "8d", 0.2657, 0.4816, 0.0159]], "relaxed_in": "r²SCAN", "starting_structure": "a measured one from the Crystallography Open Database"}, "ground_state": {"method": "r²SCAN", "program": "dft", "energy_above_hull_meV_per_atom": 0, "magnetic_order": "none"}, "notes_on_the_results": {"notes": ["The electrons' response keeps r²SCAN's own gap, which is about 3.5 eV on its k-mesh, though a mesh can miss the band edges. The cell is clamped, as above its acoustic resonances, so the part that a piezoelectric strain adds is left out.", "The product n³r is largest for about the same light and field as r.", "The ratio of n³r to the clamped permittivity along the field is largest for about the same light and field as r."]}, "run_times": {"this_property": ["r²SCAN DFPT Raman tensors and χ⁽²⁾ with their ground state (28 atoms, 18 k-points, 48-point k-mesh for the density and further k-points of its own for the field's response): 88 s on 16 vCPUs (Intel Xeon).", "r²SCAN DFPT Γ-point phonons, permittivity and Born charges with their ground state (28 atoms, 36 k-points, further k-points of its own for the field's response): 75 s on 16 vCPUs (AMD EPYC).", "Together these used 43 vCPU-minutes."]}}